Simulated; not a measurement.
{"formula": "Li6BiSb", "space_group": "R-3m", "property": "effective masses", "method": {"name": "r²SCAN without spin–orbit coupling or phonons, as the bare bands' conductivity masses, averaged over each edge's carriers at 300 K", "program": "The DFT code and BoltzTraP2 26.3.1", "known_error": "Without spin–orbit coupling, masses in compounds of Tl, Pb, Bi, Po or At can be far off, and in our tests on two lead chalcogenides were about four times the measured ones or more."}, "notes": ["A carrier's mass is the harmonic mean over directions.", "The distance to the next band is the least at one k-point, among the states within 0.1 eV of the edge.", "Spin–orbit coupling on its heavy atoms can change the masses markedly.", "Spin–orbit coupling splits a degenerate valence top, and can make the holes' density-of-states mass lighter.", "Coordinates of k are in the reciprocal axes of the conventional cell.", "The remaining notes are on the crystal's structure and ground state.", "Without spin–orbit coupling, the gap in r²SCAN of a compound of Pb, Bi or Po can be far wider than the real one, as it is in PbTe and Bi₂Te₃.", "With spin–orbit coupling a gap in r²SCAN is usually too narrow, so it needn't be nearer the real one than the gap without."], "structure": {"cell": {"a": 4.682, "c": 22.943}, "sites": [["Li", "6c", 0, 0, 0.1263], ["Li", "6c", 0, 0, 0.2501], ["Li", "6c", 0, 0, 0.3763], ["Bi", "3a", 0, 0, 0], ["Sb", "3b", 0, 0, 0.5]], "relaxed_in": "r²SCAN", "starting_structure": "a calculated one from the Alexandria database"}, "values": {"electron_mass_mₑ": 0.35, "electron_masses_by_direction_mₑ": {"in the ab plane": 0.35, "along c": 0.34}, "electron_density_of_states_mass_mₑ": 0.77, "effective_density_of_conduction_states_at_300_K_per_cm3": 1.7e+19, "conduction_bottom_at": "zone-boundary point k = (0, 0.5, 1)", "distance_to_the_next_conduction_band_eV": 1.5, "hole_mass_mₑ": 0.34, "hole_masses_by_direction_mₑ": {"in the ab plane": 0.28, "along c": 0.55}, "hole_density_of_states_mass_mₑ": 2.0, "effective_density_of_valence_states_at_300_K_per_cm3": 7.1e+19, "valence_top_at": "Γ", "distance_to_the_next_valence_band_eV": 0.0}, "ground_state": {"method": "r²SCAN", "program": "dft", "energy_above_hull_meV_per_atom": 10, "magnetic_order": "none"}, "notes_on_the_results": {"notes": ["Two bands meet at the valence top, to within 5 meV."]}, "run_times": {"this_property": ["r²SCAN single point with band energies, 2 runs (8 atoms, 196 k-points): 5 s (bands at 1 k-point) and 8 s (bands at 48 k-points) on 4 vCPUs (Intel Xeon).", "r²SCAN single point with band energies, 5 runs (8 atoms, 196 k-points): from 7 s (bands at 258 k-points) to 13 s (bands at 320 k-points) on 16 vCPUs (Intel Xeon), summing to 45 s.", "BoltzTraP2, band interpolation and Boltzmann transport (8 atoms, 4 bands, 736 irreducible k-points): 28 s on 4 vCPUs (AMD EPYC).", "Together these used 15 vCPU-minutes."]}}